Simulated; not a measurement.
{"step": "Mo((CH3)3CN)2(N(CH3)2)2* → Mo((CH3)3CN)2(CH3NCH2)(N(CH3)2)* + H*", "face": "Mo₃Si(110)", "about": "Part of a network of reactions for the thermal atomic layer deposition of Mo3Si on itself. The slab was cut from the crystal at rev-vdW-DF2's lattice (a = 4.891 Å), and is 6.7 Å thick, with its lowest 44% of atoms held and Si outermost. In rev-vdW-DF2 it had the lowest surface energy of 15 endings of 5 low-index faces that aren't polar, each in its smallest cell, at chemical potentials midway between those of the film's equilibria with its two neighbouring solids. In rev-vdW-DF2's tests of this slab with Cl, CO and an adatom, a finer k-mesh than the energies' moved an energy of adsorption by up to 0.008 eV (0.5%), a wider cell (where the site was the same) by 0.005 eV (0.3%), and more held layers by 0.05 eV (3.1%), where the percentages are of those energies' mean size.", "method": "Plane-wave PAW DFT in our DFT code. rev-vdW-DF2 made the structures and vibrations, from starts that learned potentials proposed, and r²SCAN+rVV10, optB88-vdW and RPBE are single points on those structures. optB88-vdW is close kin to rev-vdW-DF2, so their agreement shows little, and RPBE has no dispersion, so it binds large fragments too weakly. A star marks what is adsorbed. Each fragment is alone in its cell on a clean face, where a film that grows is crowded and rough. Energies are electronic, with no zero-point energy unless they say so. The slab is Mo72Si36, with its lowest 48 atoms held, in a cell of 2.03 nm² by 27.5 Å, with a dipole correction. Its k-mesh is 2×2 shifted for structures and 2×2 shifted for energies, which are extrapolated from a Gaussian smearing of 0.2 eV. Each energy had a search for lower electronic states. rev-vdW-DF2's also tested for a magnet, and the other methods have spin only where it found one. Wavenumbers are with the slab held still, so by the reduced mass the stretch of a bond to one of its atoms is too low, by up to about half where that atom is much the lighter. Reactants and products are each at their lowest found, and apart, from runs that aren't among those timed here. For a metal complex that any cycle doses, a whole silane, H2, O2, O3 and N2O, that is only among the forms in which it lands from the gas. Free molecules and solids were relaxed in rev-vdW-DF2 too, in cells and meshes of their own, and each method has one cutoff for them and the slab. Atoms count as bonded within 1.22 times the sum of their covalent radii plus 0.1 Å, and hollows of different stacking aren't told apart.", "search": "The learned potential PET-MAD began 18 scans and 40 guesses with the bonds half made, and refined the lowest, which it also tried at 24 other places. Another learned potential climbed from 32 copies of the lowest tops. DFT tried 4 of the lowest paths, and a lower one may exist. Moves between sites and conformers are taken to be faster than the step. One calculator jumped between all these structures, which is the likely cause of any warning on its trajectory's energy.", "known_errors": ["Against 15 barriers of small molecules on Ru, Rh, Ir and NiAl, derived from measurements (three are those of functionals that match molecular beams, one of them RPBE), the mean absolute error was 0.41 eV (46% of the mean size) in rev-vdW-DF2, 0.50 (55%) in r²SCAN+rVV10, 0.35 (39%) in optB88-vdW and 0.16 (18%) in RPBE. On average rev-vdW-DF2 put the 7 from the gas 0.56 eV (77%) too low, the 5 splittings on the surface 0.29 eV (31%) too low and the 3 recombinations 0.28 eV (22%) too high. In rev-vdW-DF2, 29 differences between them of over 0.2 eV (0.87 on average) were 58% off, and 86% had the right sign. So rev-vdW-DF2 missed our pass mark (0.2 eV and 25%, with differences under 50% off and 85% right in sign). RPBE met it. Trends between faces are barely tested. No measured case had a halogen, a precursor or a large ligand, or was on Mo or a silicide.", "In all 26 whole reactions that were checked against tabulated enthalpies (of metal halides, carbonyls and RuO₄), all four methods put the way from the gaseous precursor to the film too far uphill, by a mean 1.6 to 1.9 eV a molecule (47% to 57% of the mean size). Their spread doesn't show this error, and how it's shared among the steps is unknown.", "A random 162 steps were searched again on PET-MAD alone, about three times as hard and from another seed. In rev-vdW-DF2 its top was over 0.1 eV lower (about 14% of a typical barrier) in 24, and that much higher in 11. Only 10 of the lower ones were converged saddles that lead to the products, and those were at most 0.5 eV lower.", "As a test of the program alone, VASP made r²SCAN+rVV10 single points on the same structures for 1099 steps of smaller fragments without spin. Its barriers differed from our DFT code's by a mean 0.004 eV (0.6% of their mean size), and by at most 0.03."], "outcome": "The top is a saddle that was converged on DFT's forces, with a negative curvature along its mode. DFT relaxations from its two sides gave the structures before and after it. Those could stop at 0.05 eV/Å, so either may be a shelf and no true minimum.", "top_above_the_reactants_eV": {"rev-vdW-DF2": 0.92, "r²SCAN+rVV10": 1.04, "optB88-vdW": 0.99, "RPBE": 0.63, "range": "0.41 eV, 46% of their mean size (0.12 eV without RPBE)"}, "top_above_the_free_molecule_eV": {"rev-vdW-DF2": -2.3, "r²SCAN+rVV10": -2.49, "optB88-vdW": -2.32, "RPBE": 1.09, "range": "3.58 eV, 175% of their mean size (0.19 eV without RPBE)", "signs": "differ, but only by RPBE's"}, "reaction_energy_eV": {"rev-vdW-DF2": 0.41, "r²SCAN+rVV10": 0.53, "optB88-vdW": 0.48, "RPBE": 0.16, "range": "0.37 eV, 94% of their mean size (0.12 eV without RPBE)", "signs": "agree"}, "rates": {"about": "By transition-state theory, at kT/h over the highest in free energy of the top and the two sides, with no tunnelling, diffusion or count of equivalent paths. Where two fragments meet, a constant is per site, and is to be multiplied by both coverages. The adsorbate's atoms vibrate harmonically on a rigid slab, with imaginary modes and those under 50 cm⁻¹ raised to that, which understates the entropy of what is loosely bound.", "°C": [200, 300, 400], "forward": {"rev-vdW-DF2_zero_point_change_to_the_top_eV": -0.11, "rev-vdW-DF2_prefactor_over_the_top_at_300_°C_per_s": "9.0e+12", "log10_rate_constant_per_s": {"rev-vdW-DF2": [4.3, 5.8, 6.9], "r²SCAN+rVV10": [3.0, 4.7, 6.0], "optB88-vdW": [3.5, 5.2, 6.4], "RPBE": [7.3, 8.3, 9.1], "range": [4.3, 3.6, 3.1], "range_without_RPBE": [1.3, 1.1, 0.9]}}, "backward": {"rev-vdW-DF2_zero_point_change_to_the_top_eV": -0.03, "rev-vdW-DF2_prefactor_over_the_top_at_300_°C_per_s": "9.2e+12", "log10_rate_constant_per_s": {"rev-vdW-DF2": [7.8, 8.8, 9.4], "r²SCAN+rVV10": [7.8, 8.7, 9.4], "optB88-vdW": [7.7, 8.7, 9.4], "RPBE": [8.2, 9.1, 9.7], "range": [0.5, 0.4, 0.3], "range_without_RPBE": [0.1, 0.1, 0.0]}}, "from_the_gas": {"about": "Of an ideal gas that is trapped at every collision, and then either leaves or takes this step, on 15 sites a nm².", "collisions_per_site_and_s_at_10_Pa": [4500.0, 4100.0, 3700.0], "log10_chance_per_collision": {"rev-vdW-DF2": [0.0, 0.0, 0.0], "r²SCAN+rVV10": [0.0, 0.0, 0.0], "optB88-vdW": [0.0, 0.0, 0.0], "RPBE": [-22.2, -20.2, -18.7], "range": [22.2, 20.2, 18.7], "range_without_RPBE": [0.0, 0.0, 0.0]}}}, "in_rev-vdW-DF2": {"apart": {"Mo((CH3)3CN)2(N(CH3)2)2*": "Mo to 2 Mo and 2 Si; N to 1 Mo; N to 1 Si (×2)", "Mo((CH3)3CN)2(CH3NCH2)(N(CH3)2)*": "Mo to 2 Mo and 2 Si; C to 1 Mo; N to 1 Si (×2); N to 1 Mo", "H*": "H to 3 Mo"}, "along_the_path": {"before": {"eV_against_the_top_on_the_structures_mesh": -0.78, "parting_C35–H38_Å": 1.11, "bonded": "Mo to 2 Mo and 2 Si; N to 1 Mo; N to 1 Si (×2)"}, "top": {"eV_against_the_top_on_the_structures_mesh": 0.0, "parting_C35–H38_Å": 1.57, "bonded": "Mo to 2 Mo and 2 Si; N to 1 Mo; N to 1 Si (×2); C to 1 Mo; H to 1 Mo"}, "after": {"eV_against_the_top_on_the_structures_mesh": -0.23, "parting_C35–H38_Å": 2.13, "bonded": "Mo to 2 Mo and 2 Si; N to 1 Mo; N to 1 Si (×2); C to 1 Mo; H to 1 Mo and 1 Si"}}, "at_the_top": {"bonds_to_the_slab_Å": {"Mo1–Mo(s)": [2.73, 2.98], "Mo1–Si(s)": [2.81, 2.85], "N29–Mo(s)": [2.11], "N34–Si(s)": [1.82], "C35–Mo(s)": [2.4], "H38–Mo(s)": [1.79], "N43–Si(s)": [1.84]}, "own_bonds_Å": {"C2–C6": 1.54, "C6–C7": 1.54, "C6–C11": 1.54, "Mo1–N15": 1.77, "C6–N15": 1.44, "C16–C20": 1.54, "C20–C21": 1.54, "C20–C25": 1.54, "Mo1–N29": 1.95, "C20–N29": 1.5, "Mo1–N34": 2.35, "C30–N34": 1.47, "N34–C35": 1.49, "Mo1–N43": 2.31, "C39–N43": 1.47, "N43–C44": 1.47}, "bader_charge_e": -1.6, "bader_charges_e": {"Mo1": 1.53, "C2": 0.03, "C6": 0.4, "C7": 0.03, "C11": 0.03, "N15": -1.05, "C16": 0.01, "C20": 0.33, "C21": 0.02, "C25": 0.02, "N29": -1.08, "C30": 0.31, "N34": -1.34, "C35": 0.05, "C39": 0.31, "N43": -1.35, "C44": 0.3}, "work_function_eV": {"clean": 4.7, "with_it": 3.95}, "d_band_centre_of_the_bonded_atoms_when_clean_eV": -0.28, "largest_move_of_a_slab_atom_Å": 0.34, "wavenumbers_cm-1": "884i 35 40 66 74 85 96 108 119 131 140 151 169 171 179 190 195 204 224 228 237 253 265 267 270 275 279 286 296 301 306 315 325 351 352 362 390 394 408 435 451 466 472 505 510 513 540 557 586 616 771 773 785 864 878 889 890 895 900 905 927 932 995 1005 1006 1009 1017 1037 1071 1097 1111 1118 1127 1131 1136 1151 1173 1179 1183 1184 1200 1205 1240 1332 1337 1338 1341 1366 1369 1373 1378 1398 1403 1406 1411 1417 1419 1420 1422 1424 1425 1429 1435 1436 1438 1441 1443 1447 1451 1462 1465 1701 2877 2882 2895 2921 2932 2932 2939 2942 2947 2949 2956 2965 2983 2993 3002 3002 3003 3009 3010 3011 3016 3022 3029 3034 3034 3048 3060 3065 3087", "structure_Å": "Mo1 0.00 0.00 1.91; C2 -1.01 2.10 5.10; H3 -1.74 2.53 4.40; H4 -1.38 1.12 5.44; H5 -0.93 2.77 5.98; C6 0.37 1.95 4.44; C7 0.89 3.32 3.97; H8 1.01 4.00 4.82; H9 1.86 3.21 3.46; H10 0.19 3.78 3.25; C11 1.34 1.35 5.48; H12 2.37 1.32 5.09; H13 1.03 0.34 5.76; H14 1.35 1.98 6.38; N15 0.26 1.05 3.32; C16 -0.01 -3.89 3.25; H17 0.87 -3.52 3.80; H18 -0.50 -4.65 3.88; H19 0.34 -4.39 2.34; C20 -1.02 -2.76 2.97; C21 -2.36 -3.46 2.66; H22 -2.25 -4.24 1.90; H23 -3.13 -2.76 2.29; H24 -2.75 -3.93 3.58; C25 -1.14 -1.96 4.28; H26 -1.38 -2.65 5.10; H27 -0.19 -1.46 4.50; H28 -1.93 -1.20 4.23; N29 -0.62 -1.85 1.84; C30 -3.31 0.12 2.57; H31 -3.23 0.41 3.63; H32 -4.29 0.46 2.18; H33 -3.28 -0.97 2.48; N34 -2.23 0.71 1.78; C35 -2.35 2.20 1.77; H36 -3.18 2.46 2.45; H37 -1.44 2.67 2.13; H38 -3.08 3.33 0.95; C39 2.59 -2.00 2.55; H40 2.42 -1.95 3.64; H41 3.66 -2.20 2.36; H42 2.01 -2.84 2.13; N43 2.18 -0.75 1.90; C44 3.11 0.31 2.34; H45 3.07 0.37 3.44; H46 2.80 1.28 1.93; H47 4.14 0.08 2.03; Mo(s) -0.62 -1.93 -0.27; Mo(s) 0.45 1.10 -0.55; Si(s) -2.08 0.23 0.03; Si(s) 1.97 -0.91 0.07; Mo(s) -2.28 2.78 -0.56"}}, "notes": ["Whatever has over nine atoms other than H is in a wider cell than the rest. Each energy is taken against its own cell's clean slab.", "In RPBE the reactant lies above the free molecule at this structure, so that method's rates here mean little."], "run_times": ["a search for a fragment's poses with the learned potential PET-MAD (155 atoms): 1,518 s on 16 vCPUs (AMD EPYC).", "a search for a step's saddles with the learned potential PET-MAD (155 atoms): 1,511 s on 16 vCPUs (Intel Xeon).", "rev-vdW-DF2 search for a saddle and its ends in our DFT code, with the learned potential PET-MAD choosing the steps, 2 runs (155 atoms): 1,105 to 2,697 s each on 16 vCPUs (AMD EPYC).", "rev-vdW-DF2 relaxation of a slab in our DFT code (108 atoms): 55 s on 16 vCPUs (AMD EPYC).", "rev-vdW-DF2 single point on a slab in our DFT code, with a search for lower electronic states, 3 runs (108 to 155 atoms): 47 to 357 s each on 16 vCPUs (AMD EPYC).", "r²SCAN+rVV10 single point on a slab in our DFT code, with a search for lower electronic states, 2 runs (108 to 155 atoms): 133 to 222 s each on 16 vCPUs (AMD EPYC).", "optB88-vdW single point on a slab in our DFT code, with a search for lower electronic states, 2 runs (108 to 155 atoms): 56 to 95 s each on 16 vCPUs (AMD EPYC).", "RPBE single point on a slab in our DFT code, with a search for lower electronic states, 2 runs (108 to 155 atoms): 42 to 56 s each on 16 vCPUs (AMD EPYC).", "searches for saddles and their ends with a learned potential, and not DFT (155 atoms): 37 s on one shared H100.", "rev-vdW-DF2 force constants of an adsorbate by finite differences in our DFT code, 8 runs (155 atoms): 1,145 to 4,238 s each on 16 vCPUs (AMD EPYC, Intel Xeon)."]}